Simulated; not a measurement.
{"formula": "Tl4PbTe3", "space_group": "I4/mcm", "property": "the gap and the moments in a hybrid functional", "method": {"name": "a hybrid functional, starting from the crystal as relaxed in r²SCAN+rVV10", "program": "dft", "settings": {"hybrid": "PBE0"}, "run_in": "PBE0", "as_run": ["The DFT code calculated the crystal as relaxed in r²SCAN+rVV10, with no atom moved, in PBE0, which has 25% exact exchange at every range, with the rest of exchange and correlation from PBE."], "in_general": "Bands and any moments are made self-consistent in the hybrid from the ground state's magnetic order, with atoms held and without spin–orbit coupling. The less a crystal screens, the more exact exchange it needs. In our tests against 125 nonmagnetic solids' measured gaps, HSE06 was mostly nearer where PBE0 gave under 5 eV, which averaged 0.5 too wide. PBE0 was nearer above. Beyond 6.5 eV both fell short. The DFT code gives the levels and the moments, and our own scripts find the band edges among them.", "caveats": ["Spin–orbit coupling, which is left out, may narrow or close this gap. In our tests on 186 insulators with lead, pooled over methods from PBE and r²SCAN to hybrids and G₀W₀, it took 0.3 eV off the gap in the median, and up to 1.4."]}, "notes": ["The DFT code calculated the crystal as relaxed in r²SCAN+rVV10, with no atom moved, in PBE0, which has 25% exact exchange at every range, with the rest of exchange and correlation from PBE."], "structure": {"cell": {"a": 8.87, "c": 13.137}, "sites": [["Tl", "16l", 0.146, 0.646, 0.1605], ["Pb", "4c", 0, 0, 0], ["Te", "4a", 0, 0, 0.25], ["Te", "8h", 0.3356, 0.8356, 0]], "relaxed_in": "r²SCAN+rVV10", "starting_structure": "a measured one from the Crystallography Open Database"}, "values": {"band_gap_by_PBE0_in_eV": 0.9}, "notes_on_the_results": {"notes": ["Band gap (PBE0): 0.90 eV, direct, at Γ. Spin–orbit coupling, which is left out, may narrow or close this gap. In our tests on 186 insulators with lead, pooled over methods from PBE and r²SCAN to hybrids and G₀W₀, it took 0.3 eV off the gap in the median, and up to 1.4. r²SCAN+rVV10's own gap is 0.36 eV, and direct."]}, "run_times": {"this_calculation": ["PBE0 single point (16 atoms, 3×3×3 k-mesh): 26 s on 16 vCPUs (AMD EPYC).", "PBE0 single point with band energies (16 atoms, 3×3×3 k-mesh, bands at 3 k-points): 70 s on 16 vCPUs (AMD EPYC).", "Together these used 26 vCPU-minutes."]}}